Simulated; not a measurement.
{"material": "amorphous Zr₄₅Si₂₉Ti₂₀Mo₆", "nominal_atomic_percent": {"Mo": 6.0, "Si": 29.0, "Ti": 20.0, "Zr": 45.0}, "how_its_cells_were_made": "The learned potential PET-MAD-S 1.6 cooled 6 melts of about 100 atoms (starting temperature 2400 to 2600 K) at 27 to 28 K/ps, with its pressure corrected to DFT's, to 45% of their starting temperature, and then to 300 K in a few ps. VASP, in r²SCAN at one k-point, without spin, then relaxed each glass's atoms and volume at 0 K. So fast a quench leaves more disorder than a real glass has, and the composition may really crystallise or unmix.", "cell": "Number 5 of 6. One cell's values scatter about the glass's.", "atoms_in_the_cell": {"Mo": 6, "Si": 29, "Ti": 20, "Zr": 45}, "structure": {"method": "A learned potential's quench, relaxed in r²SCAN by VASP.", "cubic_cell_side_angstrom": 12.329, "positions_angstrom": {"Mo": [[6.7, 6.35, 6.37], [6.47, 2.28, 11.46], [11.93, 4.69, 2.52], [3.76, 9.7, 6.04], [8.48, 4.67, 5.79], [3.16, 8.37, 8.76]], "Si": [[11.89, 7.72, 5.5], [8.54, 2.3, 4.38], [5.65, 12.19, 10.31], [12.15, 11.58, 11.97], [3.0, 1.08, 1.36], [8.58, 6.11, 8.3], [9.38, 2.96, 7.45], [3.46, 4.24, 4.24], [1.56, 4.7, 7.22], [4.83, 11.98, 5.76], [10.83, 3.63, 0.45], [8.37, 8.52, 11.34], [5.72, 7.37, 0.52], [1.48, 9.9, 6.99], [10.71, 5.6, 4.64], [1.61, 6.78, 1.99], [12.07, 0.68, 4.81], [5.38, 8.92, 7.87], [2.47, 3.95, 11.28], [8.46, 3.74, 12.29], [4.43, 8.61, 3.8], [9.13, 11.28, 8.7], [1.5, 0.29, 10.05], [8.8, 10.24, 6.31], [3.43, 1.43, 6.66], [8.1, 11.69, 1.5], [11.68, 10.01, 2.77], [2.88, 9.09, 11.11], [1.21, 7.39, 10.25]], "Ti": [[5.16, 1.73, 8.61], [11.16, 0.34, 9.68], [8.15, 7.55, 1.57], [10.88, 3.08, 5.17], [11.75, 2.25, 2.58], [1.11, 7.34, 7.59], [7.91, 11.17, 11.1], [2.18, 11.94, 5.27], [3.6, 8.94, 1.23], [11.84, 2.62, 8.01], [2.57, 11.35, 12.16], [6.98, 6.79, 3.88], [3.68, 1.44, 11.12], [0.44, 4.86, 9.54], [6.75, 5.1, 1.38], [10.41, 10.08, 10.53], [11.53, 10.45, 5.2], [2.96, 5.73, 9.07], [5.65, 6.48, 8.66], [7.15, 3.99, 8.28]], "Zr": [[1.23, 5.72, 4.66], [4.69, 3.18, 0.94], [7.34, 5.99, 10.88], [2.08, 3.82, 1.93], [0.61, 2.05, 11.95], [0.65, 8.9, 0.4], [2.29, 2.59, 8.83], [6.59, 11.38, 7.83], [11.22, 7.4, 2.74], [7.04, 12.16, 4.1], [4.15, 1.65, 3.9], [3.47, 11.45, 8.56], [11.06, 9.54, 7.72], [10.01, 0.23, 3.18], [6.38, 9.59, 1.94], [8.97, 9.75, 3.54], [0.36, 5.59, 12.2], [6.74, 1.87, 6.4], [6.25, 3.98, 4.08], [6.48, 9.28, 5.37], [4.39, 4.06, 6.83], [11.15, 5.31, 7.21], [10.81, 7.26, 9.75], [7.44, 2.04, 1.87], [0.87, 12.08, 2.34], [3.96, 6.93, 6.0], [3.44, 6.48, 11.87], [4.21, 6.28, 2.67], [4.95, 4.05, 10.15], [7.99, 8.74, 8.64], [9.88, 6.3, 0.15], [10.06, 4.0, 10.06], [9.9, 1.01, 0.02], [1.42, 2.7, 5.33], [9.16, 4.49, 2.75], [0.56, 0.12, 7.39], [0.79, 10.04, 9.7], [3.87, 11.13, 3.18], [10.0, 9.86, 0.77], [1.69, 8.86, 4.02], [5.47, 12.23, 0.69], [9.21, 7.57, 5.89], [5.54, 9.26, 10.72], [9.74, 0.43, 6.4], [8.16, 1.41, 9.33]]}}, "density": {"method": "The volume that VASP's r²SCAN gave after the learned potential's quench.", "known_error": "Against 31 measured amorphous metals it was 3% high on average, and its root-mean-square error in a change was 9%.", "g_per_cm3": 5.72}, "resistivity": {"method": "Calculated by the Kubo–Greenwood formula, in r²SCAN without spin, by our plane-wave PAW DFT code, at 500 eV on a shifted 3×3×3 mesh. The formula's delta function is broadened to a half-width of 0.1 eV at 1/e of its height. The conductivity is averaged over the axes. The structure is VASP's relaxed one, with no thermal motion, so the temperature enters only by the Fermi function. Spin–orbit coupling, localisation beyond the cell, and a real sample's impurities, voids and surfaces are left out.", "known_error": "It narrowly missed our bar on 93 measured amorphous metals with under 40% of Mn, Fe and Co. It was about 10% low on average, and the root-mean-square error of the logarithm was 26% (32% among films), against 53% for one constant. By a split made afterwards, the 71 that are based on transition metals give 21% against 28%, with 83% of clearly different pairs in the right order, where our bar is 85%. All ten that measure over 300 µΩ cm came out at 0.4 to 0.7 of that. Only one of the 93 held nitrogen, and none was a boride or phosphide of an early transition metal.", "cautions": ["Some of these results are doubtful; see the notes after them."], "at_300_k_microohm_cm": 195.0, "at_other_broadenings_microohm_cm": {"0.05 eV": 211.0, "0.2 eV": 188.0, "0.4 eV": 184.0}, "notes_on_the_results": {"cautions": ["In this cell, the program found no broadening at which the conductivity is level at 300 K.", "Among the checked alloys that were calculated at 100 to 200 µΩ cm, one constant did as well as this method (22%), so a small difference from another such alloy may not be real."]}}, "density_of_states": {"method": "Our sums over the same levels, in r²SCAN without spin, by our plane-wave PAW DFT code, each broadened by exp(−x²/s²) with s = 0.15 eV, and counting both spins.", "known_error": "It wasn't checked against measurements. A measured Sommerfeld coefficient is larger than the bare one, by the electrons' coupling to vibrations and spins.", "at_the_fermi_level_per_ev_and_atom": 0.83}, "run_times": ["r²SCAN ground state and Kubo–Greenwood sums in our DFT code (100 atoms): 244 s on 16 vCPUs (AMD EPYC)."]}